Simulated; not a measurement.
{"formula": "NaSr2PuO6", "space_group": "P2_1/c", "property": "effective masses", "method": {"name": "r²SCAN without spin–orbit coupling or phonons, as the bare bands' conductivity masses, averaged over each edge's carriers at 300 K", "program": "The DFT code and BoltzTraP2 26.3.1"}, "notes": ["A carrier's mass is the harmonic mean over directions.", "The distance to the next band is the least at one k-point, among the states within 0.1 eV of the edge.", "A density-of-states mass is that of one band with both spins which would hold as many carriers.", "The moments are held in their order, which a real crystal may have lost at 300 K. Another order, even of nearly the same energy, can halve or double a heavy mass.", "In reality an actinide's 5f bands are much changed by spin–orbit coupling and by correlation, which are left out, so the figures for any edge that is made of them are only a rough guide.", "Coordinates of k are in the reciprocal axes of the conventional cell.", "The remaining notes are on the crystal's structure and ground state.", "A partly filled 5f shell has several states in r²SCAN, and a calculation can end in one that is up to 0.1 eV per atom above the lowest, with another gap and another ranking of the magnetic orders.", "r²SCAN puts the filled 5f levels of plutonium too high and the empty ones too low, so the real gap may be much wider than r²SCAN's, as it was by 1.5 to 2 eV in our tests of three dioxides.", "With spin–orbit coupling a gap in r²SCAN is usually too narrow, so it needn't be nearer the real one than the gap without.", "r²SCAN can choose the wrong magnetic order, or give one to a crystal that really has none."], "caution": "Some of these results are doubtful; see the notes after them.", "values": {"electron_mass_mₑ": 19, "electron_masses_by_direction_mₑ": {"along b": 16, "at 8° from the normal to the ab plane": 19, "at 8° from a": 25}, "electron_density_of_states_mass_mₑ": 9.9, "effective_density_of_conduction_states_at_300_K_per_cm3": 7.8e+20, "conduction_bottom_at": "Γ", "distance_to_the_next_conduction_band_of_its_spin_eV": 0.0, "distance_to_the_conduction_bottom_of_the_other_spin_eV": 0.15, "hole_mass_mₑ": 5.4, "hole_masses_by_direction_mₑ": {"at 6° from c": 2.9, "along b": 6.7, "at 6° from the normal to the bc plane": 18}, "hole_density_of_states_mass_mₑ": 5.2, "effective_density_of_valence_states_at_300_K_per_cm3": 3e+20, "valence_top_at": "zone-boundary point k = (0.5, 0, 0)", "distance_to_the_next_valence_band_of_its_spin_eV": 0.0, "distance_to_the_valence_top_of_the_other_spin_eV": 0.12}, "structure": {"cell": {"a": 5.857, "b": 6.051, "c": 10.084, "beta": 124.8}, "sites": [["Na", "2a", 0, 0, 0], ["Sr", "4e", 0.2324, 0.0535, 0.7463], ["Pu", "2d", 0.5, 0, 0.5], ["O", "4e", 0.1791, 0.1816, 0.4561], ["O", "4e", 0.2629, 0.7283, 0.4402], ["O", "4e", 0.3713, 0.0409, 0.2714]], "relaxed_in": "r²SCAN", "starting_structure": "a calculated one from the Alexandria database"}, "ground_state": {"method": "r²SCAN", "program": "dft", "energy_above_hull_meV_per_atom": 0, "magnetic_order": "ferromagnetic", "kind_of_order_is_decided_in_this_method": false}, "notes_on_the_results": {"notes": ["The remaining notes are on the crystal's structure and ground state.", "The ground state's moments on plutonium are the spins alone, without the orbital moments that spin–orbit coupling brings. The real moments on plutonium, and their order, may be quite different, or they may vanish.", "The magnetic order is undecided, since the lowest states are too close to rank with confidence.", "The gap depends on the order: in r²SCAN and on the same k-points, another state, with opposed spins and no net moment, has a gap that is 0.08 eV wider."], "on_the_method": {"known_error": "We have no test on magnets or on bands as narrow as its electrons' and holes', whose masses depend strongly on the functional, and whose real carriers often hop as small polarons."}}, "run_times": {"this_property": ["r²SCAN single point with band energies, 5 runs (20 atoms, 160 k-points, spin-polarised): from 74 s (bands at 63 k-points) to 3.2 min (bands at 264 k-points) on 16 vCPUs, summing to 10 min.", "BoltzTraP2, band interpolation and Boltzmann transport (20 atoms, 31 bands, 584 irreducible k-points): 12 s on 4 vCPUs (AMD EPYC).", "Together these used 2.7 vCPU-hours."]}}